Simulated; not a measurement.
{"formula": "Li2GeVO5", "space_group": "P4/nmm", "property": "infrared spectrum", "method": {"name": "r²SCAN+U (U = 1 eV on V), from the harmonic vibrations at Γ and the Born charges, with those charges from Berry phases, and with the electronic permittivity in HSE06", "program": "dft", "known_error": "In our tests of r²SCAN on 200 measured infrared and Raman lines of 41 crystals, half of the frequencies were within 1.6% and nine in ten within 7%, soft ones worst, but no intensity was compared with a measurement; none of those tests was on a magnet."}, "notes": ["In our tests HSE06's electronic permittivity was 5% below the measured one in MnO, and 7 to 25% below PBEsol+U's in four oxides.", "By symmetry, the optical modes are 4A1g + 3B1g + B2g + 6Eg, seen in Raman spectra alone; 6A2u + 8Eu, seen in infrared spectra alone; and 2A1u + A2g + 3B1u + 3B2u, seen in neither.", "Only a few kinds of bond are examined in naming a mode's motion, so it may also stretch others.", "The magnetic order has less symmetry than the atoms, and the modes are averaged over its domains, so any splitting that it causes is left out.", "The lines are at their harmonic, transverse frequencies. Stability away from Γ wasn't calculated. Intensities are areas, averaged over directions and for a mole of the formula as it's written. A relative one has the largest as 100, and is null where symmetry forbids the line. Brackets give the direction of the field that is absorbed. Only the main shares of the kinetic energy are given.", "The remaining notes are on the crystal's structure and ground state.", "r²SCAN+U can choose the wrong magnetic order, or give one to a crystal that really has none.", "A U can give moments to a compound with one d electron that really has none, as it does the metal SrVO₃, and VO₂, whose ions really pair."], "caution": "The crystal's structure or ground state is in some doubt; see the notes after the results.", "structure": {"origin_choice": 2, "cell": {"a": 6.508, "c": 4.511}, "sites": [["Li", "4d", 0, 0, 0], ["Ge", "2b", 0.75, 0.25, 0.5], ["V", "2c", 0.25, 0.25, 0.4046], ["O", "2c", 0.25, 0.25, 0.7672], ["O", "8i", 0.25, 0.5356, 0.2655]], "relaxed_in": "r²SCAN+U (U = 1 eV on V)", "starting_structure": "a calculated one from the Materials Project"}, "values": {"infrared_active_lines": 14, "strongest_line_cm-1": 730, "its_intensity_km_per_mol": 2035, "total_intensity_km_per_mol": 6052, "highest_polar_longitudinal_frequency_cm-1": 994, "lines": [{"frequency_cm-1": 74, "symmetry": "Eu (⊥ c)", "relative_intensity": 11, "raman_active": false, "kinetic_energy": "O 49%, Li 48%"}, {"frequency_cm-1": 143, "symmetry": "Eg", "relative_intensity": null, "raman_active": true, "kinetic_energy": "O 55%, V 33%"}, {"frequency_cm-1": 148, "symmetry": "A2g", "relative_intensity": null, "raman_active": false, "kinetic_energy": "O 100%"}, {"frequency_cm-1": 150, "symmetry": "B1g", "relative_intensity": null, "raman_active": true, "kinetic_energy": "Ge 66%, O 34%"}, {"frequency_cm-1": 155, "symmetry": "B1u", "relative_intensity": null, "raman_active": false, "kinetic_energy": "Li 97%"}, {"frequency_cm-1": 206, "symmetry": "A2u (∥ c)", "relative_intensity": 7, "raman_active": false, "kinetic_energy": "Li 35%, V 28%, Ge 20%"}, {"frequency_cm-1": 210, "symmetry": "A1g", "relative_intensity": null, "raman_active": true, "kinetic_energy": "V 67%, O 33%"}, {"frequency_cm-1": 210, "symmetry": "Eg", "relative_intensity": null, "raman_active": true, "kinetic_energy": "Ge 59%, O 40%"}, {"frequency_cm-1": 235, "symmetry": "A1u", "relative_intensity": null, "raman_active": false, "kinetic_energy": "O 69%, Li 31%"}, {"frequency_cm-1": 240, "symmetry": "Eu (⊥ c)", "relative_intensity": 0, "raman_active": false, "kinetic_energy": "Li 34%, Ge 32%, O 29%"}, {"frequency_cm-1": 253, "symmetry": "Eg", "relative_intensity": null, "raman_active": true, "kinetic_energy": "O 80%, V 16%"}, {"frequency_cm-1": 303, "symmetry": "A2u (∥ c)", "relative_intensity": 9, "raman_active": false, "kinetic_energy": "Li 60%, Ge 21%"}, {"frequency_cm-1": 306, "symmetry": "Eu (⊥ c)", "relative_intensity": 0, "raman_active": false, "kinetic_energy": "O 41%, Li 39%, V 20%"}, {"frequency_cm-1": 344, "symmetry": "Eu (⊥ c)", "relative_intensity": 13, "raman_active": false, "kinetic_energy": "O 50%, Li 37%"}, {"frequency_cm-1": 345, "symmetry": "B1u", "relative_intensity": null, "raman_active": false, "kinetic_energy": "O 78%, Li 22%"}, {"frequency_cm-1": 349, "symmetry": "A1u", "relative_intensity": null, "raman_active": false, "kinetic_energy": "Li 69%, O 31%"}, {"frequency_cm-1": 375, "symmetry": "Eu (⊥ c)", "relative_intensity": 18, "raman_active": false, "kinetic_energy": "O 55%, Li 44%"}, {"frequency_cm-1": 405, "symmetry": "B2u", "relative_intensity": null, "raman_active": false, "kinetic_energy": "Li 86%"}, {"frequency_cm-1": 409, "symmetry": "Eg", "relative_intensity": null, "raman_active": true, "kinetic_energy": "O 99%"}, {"frequency_cm-1": 431, "symmetry": "B1u", "relative_intensity": null, "raman_active": false, "kinetic_energy": "Li 81%, O 19%"}, {"frequency_cm-1": 435, "symmetry": "Eu (⊥ c)", "relative_intensity": 62, "raman_active": false, "kinetic_energy": "Li 53%, O 38%"}, {"frequency_cm-1": 437, "symmetry": "B2g", "relative_intensity": null, "raman_active": true, "kinetic_energy": "O 100%"}, {"frequency_cm-1": 462, "symmetry": "B1g", "relative_intensity": null, "raman_active": true, "kinetic_energy": "O 80%, Ge 20%"}, {"frequency_cm-1": 469, "symmetry": "A2u (∥ c)", "relative_intensity": 24, "raman_active": false, "kinetic_energy": "Li 92%"}, {"frequency_cm-1": 486, "symmetry": "B2u", "relative_intensity": null, "raman_active": false, "kinetic_energy": "O 89%"}, {"frequency_cm-1": 495, "symmetry": "Eg", "relative_intensity": null, "raman_active": true, "kinetic_energy": "V 50%, O 41%", "motion": "stretches V–O"}, {"frequency_cm-1": 501, "symmetry": "Eu (⊥ c)", "relative_intensity": 13, "raman_active": false, "kinetic_energy": "Li 38%, V 37%"}, {"frequency_cm-1": 517, "symmetry": "A2u (∥ c)", "relative_intensity": 10, "raman_active": false, "kinetic_energy": "O 71%, Ge 16%"}, {"frequency_cm-1": 531, "symmetry": "A1g", "relative_intensity": null, "raman_active": true, "kinetic_energy": "O 91%"}, {"frequency_cm-1": 726, "symmetry": "B1g", "relative_intensity": null, "raman_active": true, "kinetic_energy": "O 86%"}, {"frequency_cm-1": 730, "symmetry": "Eu (⊥ c)", "relative_intensity": 100, "raman_active": false, "kinetic_energy": "O 85%"}, {"frequency_cm-1": 732, "symmetry": "Eg", "relative_intensity": null, "raman_active": true, "kinetic_energy": "O 85%, Ge 15%"}, {"frequency_cm-1": 809, "symmetry": "B2u", "relative_intensity": null, "raman_active": false, "kinetic_energy": "O 97%"}, {"frequency_cm-1": 834, "symmetry": "A1g", "relative_intensity": null, "raman_active": true, "kinetic_energy": "O 100%"}, {"frequency_cm-1": 848, "symmetry": "A2u (∥ c)", "relative_intensity": 2, "raman_active": false, "kinetic_energy": "O 87%"}, {"frequency_cm-1": 921, "symmetry": "A1g", "relative_intensity": null, "raman_active": true, "kinetic_energy": "O 77%, V 23%", "motion": "stretches V–O"}, {"frequency_cm-1": 929, "symmetry": "A2u (∥ c)", "relative_intensity": 28, "raman_active": false, "kinetic_energy": "O 76%, V 23%", "motion": "stretches V–O"}]}, "ground_state": {"method": "r²SCAN+U", "program": "dft", "energy_above_hull_meV_per_atom": 3, "magnetic_order": "antiferromagnetic", "kind_of_order_is_decided_in_this_method": false}, "notes_on_the_results": {"notes": ["The Born charges, as means over directions and each element's atoms, are 1.15 for Li, 3.36 for Ge, 3.49 for V and −1.83 for O. A line's dipole needn't follow from the mean Born charges, since their principal values run from 2.29 to 3.90 for Ge and from −3.12 to −0.93 for O.", "The remaining notes are on the crystal's structure and ground state.", "The magnetic order is undecided, since the lowest states are too close to rank with confidence.", "The gap depends on the order: in r²SCAN+U and on the same k-points, another state, with a net moment of 1.0 μB per formula unit, has a gap that is 0.28 eV narrower."]}, "run_times": {"this_property": ["r²SCAN+U finite-difference Γ-point phonons with their ground state (36 atoms, 54 k-points, spin-polarised): 6.1 min on 16 vCPUs (AMD EPYC).", "r²SCAN+U single point with Berry-phase polarisation, 19 runs (36 atoms, 112 k-points, spin-polarised): 19 to 85 s each on 16 vCPUs (AMD EPYC), summing to 19 min.", "HSE06 single point (36 atoms, 12 k-points, spin-polarised): 4.2 min on 16 vCPUs (AMD EPYC).", "HSE06 DFPT permittivity and Born charges with their ground state (36 atoms, 12 k-points, further k-points of its own for the field's response, spin-polarised): 5.0 min on 32 vCPUs (AMD EPYC).", "Together these used 11 vCPU-hours."]}}